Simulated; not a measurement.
{"formula": "LaVI5O16", "space_group": "P2_1/c", "property": "the paramagnet's gap, local moment and mass enhancement, from its frontier d bands alone", "method": {"name": "DMFT on the frontier bands, starting from the crystal as relaxed in r²SCAN", "program": "w2dynamics 1.1.5; Quantum ESPRESSO 7.5; our DFT code; TRIQS 4.0.2", "settings": {"bands": "r2scan", "kelvin": 600}, "run_in": "r²SCAN+DMFT on the frontier bands at 600 K", "by_quantity": ["band gap: r²SCAN+DMFT on the frontier bands at 600 K, paramagnetic"], "in_general": "Dynamical mean-field theory, by quantum Monte Carlo without magnetic order, on only the r²SCAN d bands at the Fermi level, which must stand apart. U and J come from the constrained RPA, raised by 15% (PBEsol's by 30%) where only some d orbitals count. Only density–density terms are kept. Correlations between atoms, spin–orbit coupling and other bands, which may narrow a gap, are left out. Quantum ESPRESSO gives the bands, our DFT code U and J, w2dynamics the impurity's solution, and TRIQS the lattice sums. Our own scripts choose the bands, run the loop, fit the self-energy, and derive gaps, masses and γ.", "caveats": ["Whether and by how much the calculated U and J are raised was chosen here to suit measured gaps and heat capacities, perhaps including this crystal's."]}, "caution": "Some of these results are doubtful; see the notes after them.", "values": {"paramagnet's_state_by_DMFT_on_the_frontier_bands_(insulator_semimetal_bad_metal_damped_metal_or_Fermi_liquid)": "insulator", "paramagnet's_gap_by_DMFT_on_the_frontier_bands_in_eV": 3.8, "gap_clear_of_the_other_bands_in_DMFT_on_the_frontier_bands": false, "mass_enhancement_by_DMFT_on_the_frontier_bands": null, "electronic_heat_capacity_coefficient_γ_by_DMFT_on_the_frontier_bands_per_formula_unit_in_mJ/(mol_K²)": null, "paramagnet's_lasting_local_moment_along_one_axis_by_DMFT_on_the_frontier_bands_in_μB": 1.0, "instantaneous_local_moment_along_one_axis_by_DMFT_on_the_frontier_bands_in_μB": 1.0}, "structure": {"cell": {"a": 7.521, "b": 18.117, "c": 12.679, "beta": 124.25}, "sites": [["La", "4e", 0.0128, 0.2343, 0.2591], ["V", "4e", 0.4965, 0.5009, 0.7688], ["I", "4e", 0.0238, 0.5052, 0.2424], ["I", "4e", 0.1272, 0.6296, 0.5519], ["I", "4e", 0.3176, 0.3254, 0.1004], ["I", "4e", 0.345, 0.6634, 0.0675], ["I", "4e", 0.4631, 0.1235, 0.065], ["O", "4e", 0.0004, 0.0945, 0.2038], ["O", "4e", 0.0511, 0.1763, 0.4525], ["O", "4e", 0.1004, 0.0511, 0.8786], ["O", "4e", 0.1752, 0.6598, 0.8957], ["O", "4e", 0.2044, 0.6977, 0.4786], ["O", "4e", 0.2142, 0.6819, 0.6938], ["O", "4e", 0.2544, 0.194, 0.978], ["O", "4e", 0.2685, 0.2204, 0.7082], ["O", "4e", 0.2876, 0.0774, 0.6296], ["O", "4e", 0.3082, 0.5227, 0.2967], ["O", "4e", 0.319, 0.5639, 0.0853], ["O", "4e", 0.3134, 0.5158, 0.7976], ["O", "4e", 0.3525, 0.0879, 0.1526], ["O", "4e", 0.347, 0.686, 0.3112], ["O", "4e", 0.3636, 0.5709, 0.6148], ["O", "4e", 0.3943, 0.1673, 0.41]], "relaxed_in": "r²SCAN", "starting_structure": "a measured one from the Crystallography Open Database"}, "notes_on_the_results": {"notes": ["DMFT of the paramagnet at 600 K, by w2dynamics and TRIQS on the bands of V's lowest d orbital alone, which in Quantum ESPRESSO's r²SCAN (with PBEsol's pseudopotentials) without spin are 0.06 eV wide and hold 1 electron in one orbital on each V. U = 3.8 eV comes from the constrained RPA, by our DFT code, whose 3.3 eV is raised by 15%, since it screens too much. That raise was chosen to suit known oxides, and near a Mott transition it decides whether there is a gap. La's empty 4f levels, which r²SCAN puts too low, are left out: Pr, with its 4f electrons in the core, stands in for it.", "The paramagnet is an insulator, with a gap of 3.8 eV, where the bands have none. That counts these bands alone. In r²SCAN the nearest others lie 2.9 eV below the Fermi level and 0.5 eV above it, so some may fall within the gap and narrow it.", "The number of electrons on each V fluctuates by ±0.00. The orbital exchanges electrons with the neighbours too seldom to be sampled, and takes the free ion's self-energy (Hubbard-I).", "Its moment is 1.00 μB at any instant, as a root mean square along one axis, and 1.00 μB of that lasts rather than being screened. The states peak at roughly −1.9 and +1.9 eV from the middle of the gap."], "on_the_method": {"caveats": ["The paramagnet is an insulator, with a gap of 3.8 eV, where the bands have none. That counts these bands alone."]}}, "run_times": {"this_calculation": ["Quantum ESPRESSO, r²SCAN ground state and orbital-projected bands (92 atoms): 3.0 h on 16 vCPUs (AMD EPYC)."]}}